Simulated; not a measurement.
{"formula": "Ba2Pt6ZnGe", "space_group": "C2/m", "property": "optical response and colour of a metal", "method": {"name": "r²SCAN", "program": "dft", "known_error": "In our tests on 21 metals, its reflectance near 633 nm missed the measured one by 4 percentage points in the median, but by 19 to 28 in copper, TiN and AuAl₂, and in an earlier test by 38 in VN."}, "notes": ["The spectrum is that of independent particles, without local fields or spin–orbit coupling. The free electrons' damping isn't calculated, but taken as 0.1 eV. The transitions between bands are smeared by 0.1 eV, and their lifetimes, which would smooth peaks and dips, are left out.", "A reflectance is a flat surface's at normal incidence, and the colour is that of its mirror reflection in daylight. They and ε are means over polarisations. The film is free-standing and has that mean ε, and the sunlight is AM1.5G. The sphere is far smaller than the wavelength, and a value for a range is a mean over photon energy. The dip is the lowest clear local minimum from 390 to 750 nm, and its place is only rough.", "The lowest plasmon is taken as the first energy at which ε₁ rises through zero with an ε₂ under 2, or under 5 if that zero is sharp. The strongest peak of energy loss can lie far higher. Over 8 eV ε₁ often grazes zero, so the plasmon can be many eV wide, and another zero could have counted. Its energy hasn't been tested against measurement."], "structure": {"cell": {"a": 12.404, "b": 5.61, "c": 8.316, "beta": 130.87}, "sites": [["Ba", "4i", 0.2609, 0, 0.816], ["Pt", "4i", 0.248, 0, 0.3823], ["Pt", "8j", 0.0279, 0.2407, 0.2903], ["Zn", "2a", 0, 0, 0], ["Ge", "2d", 0, 0.5, 0.5]], "relaxed_in": "r²SCAN", "starting_structure": "a calculated one from the Alexandria database"}, "values": {"unscreened_plasma_energy_of_free_electrons_eV": 2.65, "least_unscreened_plasma_energy_over_polarisations_eV": 1.93, "polarisation_of_plasmon_and_onset": "in the direction in which the crystal conducts best", "lowest_plasmon_eV": 11.37, "interband_onset_eV": null, "reflectance_percent": {"450 nm": 52, "550 nm": 52, "633 nm": 50, "650 nm": 49}, "permittivity_at_633_nm": {"ε1": 7.2, "ε2": 20}, "dip_in_reflectance": {"wavelength_nm": 700, "reflectance_percent": 48}, "interband_ε2": {"0.5 eV": 40, "0.75 eV": 33, "1 eV": 21, "1.25 eV": 19, "1.5 eV": 20, "2 eV": 21, "3 eV": 14, "5 eV": 5.0}, "colour_CIELAB": {"L*": 77, "a*": 0, "b*": -1, "C*": 1}, "sunlight_absorbed_by_an_opaque_piece_percent": 48, "daylight_through_a_10_nm_film_percent": 22, "width_of_hyperbolic_range_eV": 0.0, "absorption_of_a_small_sphere_in_water_um2_per_um3": {"400 to 700 nm": 14, "700 to 1350 nm": 5.3}, "mean_interband_ε2_from_800_to_2500_nm": 25}, "ground_state": {"method": "r²SCAN", "program": "dft", "energy_above_hull_meV_per_atom": 63, "magnetic_order": "none"}, "notes_on_the_results": {"notes": ["The free electrons' plasma energy is 2.65 eV (3.3 along b, 2.5 at 6° from a and 1.9 nearly perpendicular to the ab plane). The plasmon is given for light polarised in the direction in which the crystal conducts best. That polarisation's ε₁ first rises through zero at 0.68 eV, but with an ε₂ of 39 that is too damped to count as a plasmon. The lowest zero that is sharp, or has little loss, is the plasmon at 11.37 eV.", "Up to 8 eV, the mean ε₂ of the transitions between bands has a local peak of 41 at 0.5 eV. For light polarised in the direction in which the crystal conducts best, the ε₂ of the transitions between bands is already over 1 at 0.3 eV, the lowest energy that is looked at, so no onset is given. A clear window, in which it stays under 1 just above the plasmon, is looked for only where the plasmon lies under 5 eV.", "At 633 nm, depending on the polarisation, the reflectance runs from 46 to 53%, a contrast of 6 points by the unrounded values.", "The absorption of a small sphere of it in water has no strong, clear peak between 0.5 and 5 eV, but rises to 81 μm² per μm³ by 5 eV. The sphere's plasmon needs ε₁ near −3.5 and a small ε₂.", "From 5.06 eV to 5.93 eV, ε₁ is negative for one polarisation and positive for another, and that is the widest of several such stretches. But to count as hyperbolic it has to be larger in size than ε₂ in both, and no such range is 0.05 eV wide. Within that stretch it comes nearest at 5.36 eV, where ε is −0.68 + 4.8i at 11° from c and 0.54 + 4.5i at 51° from a."]}, "run_times": {"this_property": ["r²SCAN single point with independent-particle optics (10 atoms, 288 k-points, 144-point k-mesh for the optics, 181 bands, k·p interpolation between the k-points): 54 s on 16 vCPUs (AMD EPYC)."]}}